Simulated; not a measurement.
{"formula": "WSe2", "space_group": "P6_3/mmc", "property": "point defect", "of": {"defect": "Sn on Se's site"}, "method": {"name": "HSE06 supercell at one k-point, with the atoms relaxed from where r²SCAN+rVV10 left them after a search in PBEsol, and corrected for its size, with r²SCAN+rVV10's changes of energy in a larger supercell of 114 atoms", "program": "VASP 6.6.1, with our DFT code for the band gap and the permittivities, and pydefect 0.10.1 for the correction", "known_error": "This sort of defect wasn't checked systematically, but donors' levels deeper than 0.1 eV were 0.3 eV from measured ones on average, and anion vacancies' 0.5 eV; those tests had no larger supercell and no relaxation in the hybrid. This method failed a later check on impurities of many sorts, though it would have passed without the cases in Ge. It missed 11 of 52 measured levels, and we allowed at most a fifth. With each missed one put at a band edge, it was off by 17% of the gap on average, and a guess of mid-gap by 24%. That leaves out 54 more, which it hadn't settled or hadn't been run for. Of the 33 in hosts other than Ge it missed 2, and was off by 9%, against that guess's 24%."}, "notes": ["Charges from +2 to −2 were calculated, in a supercell of 54 atoms whose images lie 9.9 Å apart. There, at one mean-value k-point, away from Γ, VASP relaxed 19 defect structures with PBEsol, and then, with r²SCAN+rVV10, the best at each charge that the defect held. A relaxation stops, often at its first step in the second functional, once it is predicted to gain under 4 meV more in the first or 8 meV in the second, and that gain is counted. One that runs out of steps may have up to 50 meV left. The size correction (after Kumagai and Oba) uses a static permittivity of 6.4 to 14.6 by axis.", "Each charge's spin was chosen at a k-point that splits degenerate levels, and in PBEsol unless another came close there, so a higher one may be the true one. Only the nearest neighbours are listed, so longer bonds may be left out.", "The remaining notes are on the crystal's structure and ground state.", "The gap in r²SCAN+rVV10 is typically 20 to 30% too narrow, by our tests."], "caution": "Some of these results are doubtful; see the notes after them.", "values": {"host_band_gap_eV": 1.52, "stable_charges": [1, 0, -1, -2], "transition_levels": [{"charges": "+1/0", "above_valence_band_eV": 0.08, "below_conduction_band_eV": 1.44}, {"charges": "0/-1", "above_valence_band_eV": 0.66, "below_conduction_band_eV": 0.86}, {"charges": "-1/-2", "above_valence_band_eV": 1.13, "below_conduction_band_eV": 0.39}], "capture_of_a_carrier": {"charge_before": 0, "captures": "electron", "zero_phonon_line_eV": 0.86, "relaxation_energy_eV": 0.13, "mean_phonon_energy_meV": 16, "huang_rhys_factor": 8.4, "classical_barrier_to_nonradiative_capture_eV": 0.98, "emission_peak_if_radiative_eV": 0.73, "emission_width_at_300_K_eV": 0.2}}, "structure": {"cell": {"a": 3.3, "c": 13.149}, "sites": [["W", "2c", "1/3", "2/3", 0.25], ["Se", "4f", "1/3", "2/3", 0.6233]], "relaxed_in": "r²SCAN+rVV10", "starting_structure": "a measured one from the Crystallography Open Database"}, "ground_state": {"method": "r²SCAN+rVV10", "program": "our DFT code", "energy_above_hull_meV_per_atom": 0, "magnetic_order": "none"}, "notes_on_the_results": {"notes": ["VASP then relaxed the perfect cell and five of the defect's structures in HSE06, on the same lattice but without dispersion forces. The perfect cell's atoms moved by up to 0.02 Å, which gained 0.13 eV, and the defect's structures were given the same moves beforehand. The valence-band top is the perfect cell's highest level, moved by r²SCAN's step from its k-point to the true top. The gap of 1.52 eV is HSE06's by our DFT code on r²SCAN's structure, plus the 0.02 eV by which relaxing widened it at the cell's k-point. These values leave out spin–orbit coupling, which narrows the ground state's gap by 0.08 eV.", "With r²SCAN+rVV10, VASP also relaxed the states that are stable or nearly so in a larger supercell, of 114 atoms whose images lie 14.4 Å apart, and corrected them likewise. That changed their energies by 0.00 eV at +1, +0.01 eV at 0, −0.01 eV at −1 and −0.05 eV at −2. HSE06 wasn't run in that cell, and its energies at those charges are given the same changes.", "As the Fermi level rises through the gap, the defect's charge goes from +1 to 0, then −1, then −2. (+1/0) lies 0.08 eV above the valence-band top and 1.44 eV below the conduction-band bottom. (0/−1) lies 0.66 eV above the valence-band top and 0.86 eV below the conduction-band bottom. (−1/−2) lies 1.13 eV above the valence-band top and 0.39 eV below the conduction-band bottom.", "Counting from the valence-band top, the study from r²SCAN+rVV10's energies, in HSE06's gap of 1.50 eV on r²SCAN's structure, has (+1/0) at 0.10 eV; (0/−1) at 0.63 eV; (−1/−2) at 1.07 eV.", "At a charge of −2, it has 3 W at 2.78 Å and 6 Se at 3.31 Å, where Se had 3 W at 2.52 Å and 6 Se at 3.30 Å, and lies 0.4 Å off the site. At a charge of −1, with one unpaired electron and 59% of the atoms' spin on two W, it has 3 W at 2.82 to 2.85 Å and 7 Se at 3.29 to 3.42 Å, where Se had 3 W at 2.52 Å and 6 Se at 3.30 Å, and lies 0.4 Å off the site. At a charge of 0, with two unpaired electrons and 82% of the atoms' spin on three W and one Sn, it has 3 W at 2.89 to 2.93 Å and 9 Se at 3.31 to 3.39 Å, where Se had 3 W at 2.52 Å and 6 Se at 3.30 Å, and lies 0.5 Å off the site. At a charge of +1, with one unpaired electron and 45% of the atoms' spin on one W, it has 3 W at 2.96 to 3.03 Å and 9 Se at 3.27 to 3.37 Å, where Se had 3 W at 2.52 Å and 6 Se at 3.30 Å, and lies 0.6 Å off the site.", "The defect's own relaxation in HSE06 gained 0.06 eV at +2, 0.01 eV at +1, 0.00 eV at 0, 0.00 eV at −1 and 0.00 eV at −2.", "At a charge of 0 the defect can capture an electron from the conduction-band bottom, which frees 0.86 eV. The atoms then move, by 2.4 amu^½ Å in mass-weighted distance, and give 0.13 eV to phonons, so the emission peaks at 0.73 eV. By the forces that set off that motion, the phonons' mean energy is 16 meV, and so the Huang–Rhys factor is 8.4. That makes the band 0.11 eV wide at half its height in the cold, and 0.20 eV at 300 K. The two states' parabolas cross 0.98 eV up, which is the classical barrier to capture without light. Any error in HSE06's gap passes into these energies. Stiff modes rule the phonons' mean energy, so the Huang–Rhys factor is a lower bound. In our one test, HSE06 put the emission of C in GaN 0.6 eV too low.", "In r²SCAN another spin lay about as low at a charge of 0. The hybrid wasn't run with that spin, so such a charge may be more stable than it seems here.", "The level (+1/0) lies so near the valence-band top that the charge +1 may not be stable.", "The functionals r²SCAN+rVV10, HSE06 and DD-RSH-CAM agree that this defect can turn positive (a donor level) or negative (an acceptor level), and that it is stable at a charge of +1, 0, −1 and −2. A level counts here however deep it is, and needn't dope the crystal. Of the levels that can be compared, (−1/−2) differs most: r²SCAN+rVV10, HSE06 and DD-RSH-CAM put it 71%, 74% and 76% of the way up their gaps, and differ by 5% of the gap. These results aren't independent: each hybrid starts from r²SCAN+rVV10's structures and spins and tries no other charge, and r²SCAN+rVV10 takes HSE06's band edges.", "Across a series of dopants on Se's site in this crystal, r²SCAN+rVV10 and HSE06 mostly agree on the trend of the levels that both give as values. Among 6 dopants, 19 pairs of those levels have the same charges and lie at least 5% of the gap apart in some functional, and both put 18 of these pairs in the same order. That leaves out any level that one of them doesn't settle, on which they may agree less. On whether a dopant can turn positive, negative, both or neither anywhere in the gap, they agree for 8 of the 8 whose stable charges both give. DD-RSH-CAM has too few of those levels to be compared."]}, "run_times": {"this_property": ["Our DFT code, r²SCAN single point, 2 runs (6 atoms): 4 s (363 k-points) and 6 s (98 k-points) on 4 vCPUs.", "Our DFT code, r²SCAN single point with band energies, 3 runs (6 atoms): from 4 s (98 k-points, bands at 27 k-points) to 15 s (243 k-points, bands at 4 k-points) on 4 vCPUs, summing to 28 s.", "Our DFT code, HSE06 single point with band energies (6 atoms, 128 k-points, bands at 3 k-points): 21 s on 16 vCPUs (AMD EPYC).", "Our DFT code, r²SCAN DFPT Γ-point phonons, permittivity and Born charges with their ground state (6 atoms, 128 k-points, further k-points of its own for the field's response): 44 s on 4 vCPUs (AMD EPYC 9R45).", "pydefect, finite-size charge corrections, 31 runs: 2 to 4 s each on 4 vCPUs, summing to 68 s.", "Its runs, timed or not, include those on the perfect crystal, and the semilocal search for the defect's structures."]}}